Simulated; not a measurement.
{"formula": "WOCl3", "space_group": "P4_2/mnm", "property": "relaxed structure and formation energy", "method": {"name": "r²SCAN+U+rVV10 (U = 3 eV on W)", "program": "dft", "known_error": "On oxides and halides with a U in our tests, it missed measured formation enthalpies by 0.03 eV per atom and volumes by 2% on average. Its competing phases and elements may have used one too. Put on one zero, their energies agreed within 0.13 meV per atom in nine of ten, but about one magnetic run in fifty ended in another state."}, "notes": ["The values with spin–orbit coupling rest on a further run, with no atom moved and the spins started along c. All the others leave it out.", "The hull is built from a list of measured and predicted phases of these elements, in the same method. Most of those were relaxed by a learned potential and then loosely by DFT, which in a few left the potential's cell as it was.", "The energies of the metals with a U, and of O₂, F₂ and Cl₂, each have a shift that is fitted to measured formation enthalpies.", "A label such as Cl1 counts that element's sites, in the structure's order.", "The formation energy is relative to W's fitted energy, O₂'s fitted energy and Cl₂'s fitted energy.", "The formation energy isn't corrected for spin–orbit coupling.", "The magnetic orders were compared without spin–orbit coupling, which is strong on W, and can change which is lowest.", "r²SCAN+U+rVV10 can choose the wrong magnetic order, or give one to a crystal that really has none.", "A U can give moments to a compound with one d electron that really has none, as it does the metal SrVO₃, and VO₂, whose ions really pair."], "caution": "Some of these results are doubtful; see the notes after them.", "structure": {"cell": {"a": 10.888, "c": 3.736}, "sites": [["W", "4f", 0.1213, 0.1213, 0], ["O", "4g", 0.391, 0.609, 0], ["Cl", "4g", 0.1086, 0.8914, 0], ["Cl", "8i", 0.1122, 0.3306, 0]], "relaxed_in": "r²SCAN+U+rVV10 (U = 3 eV on W)", "before_relaxation": {"source": "a calculated one from the Materials Project", "space_group": "P4_2/mnm", "cell": {"a": 12.249, "c": 3.828}, "sites": [["W", "4f", 0.1089, 0.1089, 0], ["O", "4g", 0.401, 0.599, 0], ["Cl", "4g", 0.0982, 0.9018, 0], ["Cl", "8i", 0.1, 0.2977, 0]]}}, "values": {"formation_energy_eV_per_atom": -1.344, "energy_above_hull_meV_per_atom": 0, "band_gap_eV": 0.97, "gap_is_direct": false, "least_direct_gap_eV": 1.03, "density_g_per_cm3": 4.59, "volume_Å3_per_atom": 22.14, "magnetic_order": "antiferromagnetic", "kind_of_order_is_decided_in_this_method": false, "net_moment_μB_per_formula_unit": 0.0, "band_gap_with_spin_orbit_eV": 0.93, "dimensions_of_bonding": 1, "is_polar": false, "nearest_neighbours_Å": {"W–O": 1.88, "W–Cl": 2.28}, "neighbours": {"W": "2 O at 1.88 Å (168° apart) and 4 Cl (2 at 2.28 and 2 at 2.51 Å) [WO₂Cl₄ octahedron, angles 84 to 95°]", "O": "2 W at 1.88 Å (168° apart)", "Cl1": "2 W at 2.51 Å (96° apart)", "Cl2": "1 W at 2.28 Å"}, "shortest_distances_of_other_pairs_Å": {"W–W": 3.74}, "lowest_mixture_of_other_formulas": [{"formula": "WOCl4", "space_group": "I4", "share_of_atoms": 0.6, "formation_energy_eV_per_atom": -1.233, "structure_is_from": "the Materials Project"}, {"formula": "WCl3", "space_group": "R-3", "share_of_atoms": 0.267, "formation_energy_eV_per_atom": -1.085}, {"formula": "WO3", "space_group": "P2_1/c", "share_of_atoms": 0.133, "formation_energy_eV_per_atom": -2.194, "structure_is_from": "the Materials Project"}], "energy_above_that_mixture_meV_per_atom": -23}, "measured": ["Measured on WCl3O (phase not stated): formation enthalpy -694.1 kJ/mol (single crystal)."], "notes_on_the_results": {"notes": ["DFT reaches this structure both by itself and after a learned potential has taken the relaxation's first steps. No distortion of lower symmetry was looked for, except any that an order of spins or orbitals brings, so the crystal may be unstable against one.", "Through its 2 O and 4 Cl, W shares an edge with 1 W, and corners with 2 W (W–O–W 168°).", "The strongest bonds, judged by their lengths, form chains, and the shortest contact between those is Cl–Cl at 3.63 Å.", "The magnetic order is undecided, since the lowest states are too close to rank with confidence.", "The gap depends on the order: in r²SCAN+U+rVV10 and on the same k-points, another state, with a net moment of 1.0 μB per formula unit, has a gap that is 0.38 eV narrower.", "Occupations of the d shells' natural orbitals, out of 1 for each spin, with U = 3 eV on W: W, majority 0.98, 0.41, 0.40, 0.32, 0.31 and minority 0.41, 0.37, 0.28, 0.27, 0.22.", "The electrons with a U may settle in several states, and this is the lowest that a search found in this cell.", "The band gap is indirect, from A to Γ. The least direct gap lies at X.", "A U works against bonds between atoms of Mo or W, and favours moments in their place. In our tests the U stretched the Mo–Mo pairs of four halides 0.6 to 0.7 Å beyond their measured lengths, which r²SCAN alone missed by 0.2 to 0.3. It stretched two other crystals' by 0.2, and left several as they were. In this crystal, atoms of Mo or W have moments, and their polyhedra share edges or faces. Not all such neighbours really bond. But if these do, their moments, their couplings and the gap may be false, and a form with shorter bonds may be more stable. An oxide may also seem much more stable than it is: of 36 with such moments, the U lowered the energy above the hull in 28, and by over 100 meV per atom in 11.", "The gap in r²SCAN+U+rVV10 may be too narrow, but a U on Mo or W can also open a gap in a crystal that is really a metal."]}, "run_times": {"relaxation_and_ground_state": ["r²SCAN+U+rVV10 single point, 13 runs (20 atoms): from 12 s (40 k-points, light settings) to 22 s (16 k-points, spin-polarised) on 4 vCPUs (AMD EPYC), summing to 3.5 min.", "r²SCAN+U+rVV10 single point, 30 runs (spin-polarised): from 9 s (20 atoms, 90 k-points, light settings) to 31 s (40 atoms, 45 k-points, light settings) on 16 vCPUs (AMD EPYC), summing to 8.8 min.", "r²SCAN+U+rVV10 relaxation, 12 runs (20 atoms): from 8 s (90 k-points, 2 steps) to 44 s (24 k-points, spin-polarised, 10 steps) on 16 vCPUs (AMD EPYC), summing to 4.2 min.", "r²SCAN+U+rVV10 search for the lowest filling of the orbitals, 3 runs (20 atoms, spin-polarised, light settings): from 30 s (6 k-points) to 4.2 min (4 k-points) on 4 vCPUs (AMD EPYC), summing to 7.5 min.", "r²SCAN+U+rVV10 single point with band energies, 3 runs (20 atoms, spin-polarised): from 14 s (32 k-points, bands at 17 k-points) to 29 s (80 k-points, bands at 70 k-points) on 16 vCPUs (AMD EPYC), summing to 64 s.", "r²SCAN+U+rVV10+SOC single point with band energies (20 atoms, 32 k-points, bands at 17 k-points): 2.6 min on 16 vCPUs (AMD EPYC).", "Together these used 5.2 vCPU-hours."]}}